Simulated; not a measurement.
{"formula": "RbNaIrCl6", "space_group": "P312", "property": "electric field gradients and quadrupole couplings", "method": {"name": "r²SCAN+rVV10", "program": "dft", "known_error": "These runs use the DFT code's usual PAW data, as the ground state did."}, "notes": ["The gradients are for atoms at rest. Vzz is the tensor's principal value of largest size. A coupling is the size of eQVzz/h, for the isotope's tabulated quadrupole moment Q (Stone, IAEA, INDC(NDS)-0833, 2021).", "Spin–orbit coupling is left out, which can move the gradients at and beside Ir. In our tests it moved some heavy elements' by next to nothing, and Bi's in Bi₂Se₃ by over half.", "The gradients are those of the magnetic state, whose order, uneven filling of the orbitals or slight distortion can give a site a gradient or an asymmetry that the structure's symmetry forbids. Where it makes a site's atoms differ, the largest is given. An NQR line leaves out the hyperfine field of that order, which would split it.", "The gradient at Ir depends on how its open d shell is filled, which spin–orbit coupling, left out here, can change. In our tests on four salts of Fe with nearly degenerate d orbitals, the splittings were mostly 1.6 to 3 times too large.", "The remaining notes are on the crystal's structure and ground state.", "Without a U, the gap in r²SCAN+rVV10 of a compound with moments on an open d shell can be several times too narrow.", "The magnetic orders were compared without spin–orbit coupling, which is strong on Ir, and can change which is lowest.", "r²SCAN+rVV10 can choose the wrong magnetic order, or give one to a crystal that really has none."], "structure": {"cell": {"a": 6.722, "c": 6.854}, "sites": [["Rb", "1a", 0, 0, 0], ["Na", "1d", "1/3", "2/3", 0.5], ["Ir", "1f", "2/3", "1/3", 0.5], ["Cl", "6l", 0.387, 0.0473, 0.6961]], "relaxed_in": "r²SCAN+rVV10", "starting_structure": "a calculated one from the Alexandria database"}, "values": {"sites": {"Rb": {"Vzz_1e21_V_per_m2": -2.83, "asymmetry": 0.0, "isotope": "87Rb", "quadrupole_coupling_size_MHz": 9.14, "highest_NQR_line_MHz": 4.57}, "Na": {"Vzz_1e21_V_per_m2": 0.5, "asymmetry": 0.01, "isotope": "23Na", "quadrupole_coupling_size_MHz": 1.25, "highest_NQR_line_MHz": 0.625}, "Ir": {"Vzz_1e21_V_per_m2": 36.8, "asymmetry": 0.03, "Vzz_axis": "along c", "isotope": "191Ir", "quadrupole_coupling_size_MHz": 726, "highest_NQR_line_MHz": 363}, "Cl": {"Vzz_1e21_V_per_m2": 21.8, "asymmetry": 0.2, "isotope": "35Cl", "quadrupole_coupling_size_MHz": 43.1, "highest_NQR_line_MHz": 21.7}}}, "ground_state": {"method": "r²SCAN+rVV10", "program": "dft", "energy_above_hull_meV_per_atom": 82, "magnetic_order": "antiferromagnetic"}, "notes_on_the_results": {"notes": ["By Löwdin's projections in the DFT code, Ir's d orbitals hold 7.35 electrons, and dxy + dx²−y² − (dxz + dyz)/2 − dz² is +0.50, with z along the axis of Vzz. These counts move charge from anions to cations, so they compare only between sites with like neighbours, and to about 0.03 electron. A positive imbalance makes Vzz more positive, but uneven p orbitals, which aren't counted, often outweigh it.", "The gradient at Ir is less sure than the known error says.", "The remaining notes are on the crystal's structure and ground state.", "We don't give the band gap with spin–orbit coupling, which is in doubt."]}, "run_times": {"this_property": ["r²SCAN+rVV10 single point with electric field gradients (18 atoms, 256 k-points, spin-polarised): 45 s on 16 vCPUs (Intel Xeon).", "r²SCAN+rVV10 single point (18 atoms, 256 k-points, spin-polarised): 4.2 min on 16 vCPUs (Intel Xeon).", "Together these used 79 vCPU-minutes."]}}